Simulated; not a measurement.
{"film": "amorphous In–Zn oxide (In:Zn = 1:1)", "defect": "an oxygen vacancy", "method": "Plane-wave PAW DFT in VASP 6.6.1, with the potentials In_d, Ga_d_GW, Zn, O and H, at 450 eV, in a periodic amorphous cell of about 72 metal atoms, made self-consistent at the one k-point (¼, ¼, ¼). Each run begins with a rough one in PBEsol, which in a charged cell gives a BRMIX warning, as it starts from neutral atoms. Every run is a single point at a structure that r²SCAN relaxed in our DFT code, in a cell that a learned potential had quenched. A defect's structure is a minimum from a search about one site. It needn't be the lowest there, nor its charge the stable one. The cell has one defect for about 100 O, and a uniform background cancels any charge. Its O are matched to the perfect film's by the least movement, which also names any vacant site, and a distance from the defect is from the nearest of that site and its H. r²SCAN and LAK are meta-GGAs, and HSE06 is a screened hybrid. A shift is a core electron's binding energy, as XPS sees it, less its element's mean in the perfect cell. An initial-state shift has no hole, and is that of the depth of r²SCAN's 1s level, for the metals too. A shift with the hole comes from the cost in total energy of taking an electron from one atom's O 1s, In 3d, Ga 2p or Zn 2p shell and out of the cell, while the valence electrons relax, without spin, and the atoms and the other core electrons are held. That cost less the 1s level's depth is set against its mean over eight O, or two atoms of that metal, drawn at random from the perfect cell, and the difference is added to the initial-state shift. A defect's cell is aligned with the perfect one on the levels of the half of the atoms that lie furthest from the defect. The atoms described are any hydroxyl's O, the nearest metal to any H on metal and, where electrons are trapped, the nearby metal or pair of metals whose spheres gain most s electrons in r²SCAN. Beside an H, those must also match the metals that hold the electrons in our DFT code. If that leaves no O or no metal, the most changed one is added, which is that within 4 Å whose 1s level the defect moves most, up or down. In, Ga and Zn count as bonded to O within 2.65, 2.35 and 2.5 Å, and to H within 2.45, 2.2 and 2.25, and H to O within 1.3.", "film's_making": "The film is modelled by 7 cubic, periodic and stoichiometric cells of 162 atoms, with no surface and no hydrogen of their own. A learned potential cooled each from a melt, at 10 K/ps from 1,900 to 700 K, at no pressure. 5 more of this film's cells were dropped for beginning to crystallise. r²SCAN relaxed the cells to zero pressure, though a cube keeps a shear stress of about 1 GPa, and aged them: it put a vacancy (neutral, and +2) or a proton at each O, or a hydride beside each metal atom, relaxed, undid that and relaxed again, and kept any form that was over 0.04 eV lower with no O–O or metal–metal bond. A wider search can still find lower ones. A sputtered or ALD film isn't made so, and its structure may differ.", "known_errors": "An initial-state shift can have the wrong sign beside a defect: in our first 450 or so defects, r²SCAN's hole added 0.4 to 1.0 eV at a hydroxyl, and took 0.3 to 1.0 eV from a metal with trapped electrons, 0.2 ± 0.1 from a hydride's metal and 0.1 ± 0.2 from an O beside a vacancy. Beside a charged defect that was alone, with no free carriers, the shifts would be roughly 0.2 eV higher for each positive charge and lower for each negative one, which can be 100% of them, and that isn't added. The few drawn atoms leave the zero of the shifts with a hole unsure by about 0.04 eV, or 8% of a shift of 0.5 eV. In five defects' cells, a cutoff of 600 eV or four k-points moved r²SCAN's shifts by at most 0.01 eV, or 2% of their mean size. Between gases, such shifts were within about 5% of those of PySCF with all electrons, though each metal had only two or three gases. No larger cell was tried, and no second code has repeated a film.", "lab_check": "Against hydroxyls' measured O 1s shifts in eight crystalline hydroxides and oxyhydroxides, r²SCAN's were 14% (0.16 eV) off on average, mostly too small, which passes our bar of 25%. LAK's and HSE06's were 12% off. In amorphous InGaZnO₄, ZnGa₂O₄ and ZnAl₂O₄, seven separations of O 1s from a metal's line, less the same in that metal's own oxide, were 92% (0.23 eV) off in r²SCAN, which misses that bar, though the sources themselves scatter by 0.1 to 0.3 eV. The shifts of metal–metal bonds in GaSe and InSe had the right sign and were 33% too small, but are too few for a test. No shift at a vacancy or a hydride was checked.", "series": "XPS shifts: oxygen vacancies in amorphous In–Zn oxide (In:Zn = 1:1)", "cell": {"name": "cell 6, site 82", "atoms_with_no_defect": "In36 Zn36 O90", "side_Å": 12.78, "film's_density_g/cm³": 6.32}, "charge": "+2", "metals_about_the_vacant_site_in_the_perfect_film": "In4", "atoms_within_4_Å_of_the_defect_or_described_below,_by_their_numbers_in_this_cell,_xyz_in_Å": "the vacant site: 0.00 0.00 0.00; O 144: 0.47 -1.50 -0.34; In 2: 2.08 -0.61 0.41; In 1: -1.68 -1.56 0.41; In 6: -1.02 1.28 -1.69; O 110: -0.76 2.26 0.26; O 112: 1.25 0.35 2.17; O 122: -2.08 -0.51 -1.38; O 143: -2.12 0.15 1.72; In 4: -0.53 1.49 2.27; O 128: 0.06 -0.06 -2.97; Zn 65: -0.84 -1.74 -2.53; O 102: 2.98 0.35 -1.30; Zn 56: 1.76 0.84 -2.69; O 133: 0.62 2.57 -2.21; O 160: -0.89 -2.98 1.71; O 100: -1.29 -3.14 -1.21; In 28: 0.35 -3.61 0.05; O 114: 2.23 2.95 0.54; Zn 36: 2.50 1.86 2.09; In 35: 0.53 3.92 -0.42; In 21: -2.84 2.68 0.80", "about_this_form": ["The perfect film here is a lower form of the cell, to which the search for this defect led, though the drawn atoms are the first form's."], "atoms": [{"line": "O 1s of atom 112", "is": "the most changed O within 4 Å", "neighbours_(and_how_many_O_each_metal_has)": "Zn at 1.96 Å (4 O), In at 2.11 Å (5 O), In at 2.17 Å (4 O), In at 2.37 Å (6 O)", "from_the_defect_Å": 2.52, "in_the_perfect_film": "Zn at 1.93 Å (4 O), In at 2.06 Å (5 O), In at 2.19 Å (6 O), In at 2.52 Å (5 O)", "moved_from_there_Å": 0.23, "initial-state_shift_in_r²SCAN_eV": 1.08, "of_which_the_change_from_the_perfect_film_eV": 0.6, "shift_with_the_hole_eV": {"r²SCAN": 0.94, "LAK": 1.0, "HSE06": 1.03}}, {"line": "In 3d of atom 6", "is": "the most changed metal within 4 Å", "neighbours": "O at 2.09, 2.10, 2.15, 2.15 and 2.20 Å; nearest metal Zn at 2.99 Å", "from_the_defect_Å": 2.35, "in_the_perfect_film": "O at 2.09, 2.14, 2.18, 2.20, 2.25 and 2.26 Å; nearest metal Zn at 3.00 Å", "moved_from_there_Å": 0.12, "initial-state_shift_in_r²SCAN_eV": 0.32, "of_which_the_change_from_the_perfect_film_eV": 0.63, "shift_with_the_hole_eV": {"r²SCAN": 0.29, "LAK": 0.29, "HSE06": 0.34}}], "other_atoms_within_4_Å": {"columns": "the atom (and its neighbours), its distance from the defect in Å, its initial-state shift in r²SCAN, and the change in that from the perfect film, in eV", "rows": ["O 144 (In3) 1.61 -0.16 0.31", "In 2 (4 O, was 5 O) 2.21 0.49 0.27", "In 1 (6 O) 2.33 -0.25 -0.07", "O 110 (In4) 2.40 0.69 0.32", "O 122 (In2Zn2) 2.55 -0.13 0.37", "O 143 (In3Zn, was In4Zn) 2.73 0.35 -0.03", "In 4 (5 O) 2.76 0.67 0.07", "O 128 (InZn3) 2.98 0.06 0.31", "Zn 65 (4 O) 3.18 -0.32 0.03", "O 102 (InZn3) 3.26 0.98 0.35", "Zn 56 (4 O) 3.32 0.53 0.20", "O 133 (In3Zn) 3.44 0.16 0.21", "O 160 (In3) 3.55 -0.50 -0.32", "O 100 (In3Zn) 3.60 -0.29 -0.20", "In 28 (5 O) 3.63 -0.09 0.13", "O 114 (InZn3) 3.74 0.30 0.12", "Zn 36 (4 O) 3.75 0.46 0.21", "In 35 (6 O) 3.98 0.11 0.22", "In 21 (5 O) 3.98 0.55 0.02"]}, "initial-state_shifts_in_r²SCAN_of_the_cell's_89_O": {"mean_change_from_the_perfect_film_of_the_11_within_4_Å_eV": 0.18, "greatest_eV": {"here": 1.08, "at_the_same_sites_in_the_perfect_film": 0.63}, "number_over_+0.8_eV": {"here": 3, "at_the_same_sites_in_the_perfect_film": 0}}, "rough_addition_to_the_shifts_beside_the_defect_if_it_were_alone,_with_no_background_or_free_carriers,_as_a_point_charge_in_the_film's_calculated_static_permittivity_eV": 0.36, "mean_seconds_for_one_hole_on_16_vCPUs,_with_the_last_two_starting_from_r²SCAN's_orbitals": {"the start in PBEsol": 202, "r²SCAN": 306, "LAK": 368, "HSE06": 1950}, "run_times": ["r²SCAN ground state, with core levels and field gradients, in VASP, 2 runs (161 to 162 atoms): 556 to 568 s each on 16 vCPUs (AMD EPYC, Intel Xeon).", "single points with a core hole in r²SCAN, then LAK, then HSE06, in VASP, 2 runs (161 atoms): 2,610 to 3,044 s each on 16 vCPUs (Intel Xeon).", "LAK ground state, with core levels and field gradients, in VASP (161 atoms): 756 s on 16 vCPUs (Intel Xeon).", "HSE06 ground state, with core levels and field gradients, in VASP (161 atoms): 3,034 s on 16 vCPUs (AMD EPYC)."]}